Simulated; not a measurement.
{"film": "amorphous Sn–Zn oxide (Sn:Zn = 1:1)", "defect": "one added H", "method": "Plane-wave PAW DFT in our DFT code, at the one k-point (¼, ¼, ¼) and at the film's own fixed lattice. r²SCAN found the structures, with the middle of a smooth cutoff at 330 eV in the searches and then at 540 eV. HSE06, DD-PBE0 and HISS are single points at those structures, at 510 eV. DD-PBE0 has 1/ε∞ = 0.263 of exact exchange, by the film's calculated ε∞, and HISS is a double range-separated hybrid. An even number of electrons was relaxed without spin, and then tested for a lower magnetic state in r²SCAN, but in the hybrids only at saddles with a narrow gap. \"HSE06, relaxed\" is no single point, but has each structure converged again in HSE06. At each charge DFT relaxed starting structures about the site, and for a full shell that stayed there a learned potential proposed more. The lowest form at the site was taken, which needn't be the lowest in the cell. Where hops were searched, it then settled, step by step, into any lower minimum that it reaches with its electrons kept, either over less than 0.2 eV or, if that minimum is no hop away, by a way no higher than its lowest hop. Values are for the settled form unless they say otherwise. H was searched throughout one sphere, of radius 3.5 Å about an O, so its forms lie at different places. At +1 it's a hydroxyl. At −1 it was searched as H⁻ on metal, and separately as a hydroxyl beside two electrons that metals trap within 4.2 Å of the H, and a level takes the lower of those in each method unless it says otherwise. That second search mostly began by drawing two metals together as the O between them made way, or by making room for a lone pair on any Sn, Sb or Ge. It had no learned potential, hops or settling, so how fast its form arises is unknown, and charge 0 wasn't started from it. A formation energy has the Fermi level at the conduction edge, counts O from ½O₂ and H from ½H₂ at rest, and has Kumagai and Oba's correction for a charge's images. A level (q/q′) is the Fermi level at which those charges tie. Levels are counted from the same method's conduction edge in the perfect cell, with its atoms at rest, so a negative one is in the gap and a positive one in the band. A hop moves an O or H by over 1.5 Å to another site, or changes what an H is bonded to. It keeps any trapped electrons at every minimum and saddle on its way, and in r²SCAN has a barrier back of at least 0.15 eV. Its barrier is r²SCAN's highest saddle over the start, with no zero-point energy or correction for images. Where it has several, those within 0.1 eV of that one were tested too, and some lower ones, as where its prefactor is large. Its rate adds the waiting time over any of them that lengthens the wait by a quarter or more in some method. An untested one may still be the slowest. A rate is along that one way, and counts no time in any minimum but the start. A hop's end may fall further. A single hop may be undone, so these aren't the activation energies of diffusion. Rates are from harmonic transition-state theory with quantum modes and no thermal expansion, times Skodje and Truhlar's tunnelling factor for a parabolic barrier. A prefactor is one saddle's rate divided by exp(−barrier/kT), so it includes the zero-point energy, which the barrier leaves out. Every method's rate has r²SCAN's prefactor, in which any other mode within 15 cm⁻¹ of zero counts as 15. A site that has no such form, as one that traps nothing, has no value. A hop is a site's lowest of its sort in r²SCAN, even where the defect would sooner ionise. A site has no value where none of that sort was converged, and may have none where its search suggests a lower one, so those that have one needn't be typical. Nor has it one in a method in which the hop is shallow, with a filled level at its start or a counted saddle over the conduction edge or within 0.3 eV of it. Two sites of a cell that give the same values, as where they lead to one form, count once. Each quantity is over the sites that have it in all the methods shown, and a method that lacks over a fifth of its sites isn't shown. Sites are grouped by the metals about the vacant site, the hydroxyl's O or the hydride, and for a level about the O that was taken out.", "film's_making": "The film is modelled by 6 cubic and periodic cells of 155 atoms, with no surface and no hydrogen of their own. They're fully oxidised (Sn at +4, Zn at +2), so no cation dopes them, and they have no carriers. A learned potential cooled each from a melt, at 30 K/ps from 1,900 to 700 K, at no pressure. Its cations began mixed at random, and cells so small can't show whether they would separate. r²SCAN relaxed the cells to zero pressure, though a cube keeps a shear stress, mostly of 1 to 2 GPa, and aged them: it put a vacancy (neutral, and +2) or a proton at each O, or a hydride beside each metal atom, relaxed, undid that and relaxed again, and kept forms that were over 0.04 eV lower with no O–O or metal–metal bond. A wider search can still find lower ones. A sputtered or ALD film isn't made so, and its structure may differ.", "known_errors": {"levels": "A random sample of defects was repeated, across some tens of amorphous oxides of In or Sn with various other cations. At the same structures, 34 r²SCAN levels differed in VASP by 0.03 eV, and 70 formation energies by 0.05 (root mean squares; 2 and 4% of the gap). From each method's conduction edge, 136 levels lay on average 0.53 eV higher in r²SCAN than in the RPA with G₀W₀'s edge, and 0.38 higher in HSE06 (20 and 14% of G₀W₀'s gap). DD-PBE0's and HISS's differed from the RPA's by 2 and 4% of it (root mean squares), though their gaps are 19 and 23% wider. None of those was a one-electron level, or that of a hydroxyl's own search. At 16 sites in ten oxides with other cations than In, Ga and Zn, about 50% more starts were added to r²SCAN's search for a hydroxyl at −1. Fourteen kept their energy within 0.05 eV. One came out 0.09 eV higher, and one 0.74 lower, which lowers its level by about a third of r²SCAN's gap. The following tests are of the same methods in amorphous In–Ga–Zn oxides. At 34 sites r²SCAN's search was repeated with twice the effort and another seed. Of their 60 forms, 49 kept their energy within 0.05 eV. Seven came out lower, by up to 0.4 eV (about 30% of r²SCAN's gap), and four higher, by up to 0.75. Forms in five compositions were relaxed again in cells eight times as large, in r²SCAN at the lower cutoff and with no new search. Some bare vacancies then gave their electrons to the band, and fell by 0.4 to 1.5 eV (30% of r²SCAN's gap or more), so the small cell can hold forms that a film wouldn't. They were all three neutral ones whose filled level lay within 0.3 eV of the conduction edge, three of 13 from there to 0.7, and seven of nine at +1 within 0.6, but none of 13 deeper forms. With electrons kept at the defect, 39 levels moved by 0.05 eV (root mean square; 4% of that gap), and 81 formation energies by 0.06, but 20 others, in which more than five atoms move over 0.5 Å, by 0.18 (15%). Those tests were made before the hydroxyl was searched at −1. With about twice the starts its energy stayed within 0.05 eV at 17 of 24 sites, fell at six, by up to 0.3 eV (about 25% of r²SCAN's gap), and rose at one, by 0.4. A site then also starts from the whole cell's other minima, which lowered about one in eight, by a median of 0.3 eV and up to 1.2. Others may be missed by as much. In cells eight times as large, 20 forms with two electrons trapped beside one H were relaxed again too. Five of the nine whose filled level lay over r²SCAN's conduction edge or within 0.3 eV of it gave them to the band, but none of 11 deeper ones. With their electrons kept, their levels moved by 0.05 eV (root mean square; 3% of r²SCAN's gap). With the hydroxyl, 13 r²SCAN levels differed in VASP by 0.02 eV (2% of the gap), and 11 lay on average 0.57 eV over the RPA's, HSE06's 0.36 over, DD-PBE0's 0.04 under and HISS's 0.06 over (19, 12, 1 and 2% of G₀W₀'s gap). The correction for images puts its whole charge at the H, which by a model of two point charges lowers its level by about 0.02 eV.", "hops": "A random sample of defects was repeated, across some tens of amorphous oxides of In or Sn with various other cations. At the same structures, 55 r²SCAN barriers differed in VASP by 0.04 eV (root mean square; 5% of their mean). Against the RPA at the same structures, 227 barriers differed by 14% of their mean in r²SCAN, 8% in HSE06, 7% in DD-PBE0 and 18% in HISS (root mean squares). On average r²SCAN's were 7% lower, and HISS's 7% higher. The following tests are of the same methods in amorphous In–Ga–Zn oxides, and not in this film. At 34 sites r²SCAN's search was repeated with twice the effort and another seed. Of their 50 lowest barriers, 37 stayed within 0.05 eV. The rest moved by a median of 24%, and three several-fold, mostly as the defect began in another form. At the full cutoff and with opposite finite differences, 12 hops' r²SCAN prefactors moved by 0.08 of a decade (root mean square; 20%), but the harmonic approximation itself wasn't tested. Converged again in cells eight times as large, in r²SCAN at the lower cutoff, 61 barriers moved by 0.10 eV (root mean square; 12% of their mean), and most where the defect rearranges the film widely. Nine more had saddles whose filled level lay over r²SCAN's conduction edge or within 0.3 eV of it, and at least four of those ionised. Even with their electrons kept at the defect, the nine fell by 25% on average (17% in HSE06 at those structures), and two by over 75%. "}, "lab_check": {"levels": "Nothing that this method gives for defects in this film has been checked against measurements. Against six measured amorphous oxides with Sn or Mg, HSE06's gaps were on average 31% too narrow, and HISS's and DD-PBE0's 12 and 15% off (root mean squares). What follows is of the same method in oxides of In, Ga and Zn alone. We found no measured thermodynamic level or formation energy of this defect in an amorphous film, so those and their trends with composition are unchecked. r²SCAN and HSE06 make H a shallow donor in crystalline ZnO, In₂O₃ and β-Ga₂O₃, as H or muonium is observed to be, while DD-PBE0 and HISS put its (+1/−1) level 0.3 eV under β-Ga₂O₃'s conduction edge. In dense amorphous InGaZnO₄ each method makes the lowest H⁺ stabler than the lowest H⁻ up to the conduction edge, in all eight cells, and in HSE06 no neutral atom was stable at any of 58 sites, as measured carriers and muons imply. A hydroxyl beside two trapped electrons, which was searched after that check, is stabler than the cell's lowest H⁺ at the edge in one of them in DD-PBE0 and HISS, and in none in r²SCAN or HSE06. With no bar set, H⁻'s filled level there (at the 50 or so sites where it stood out from the valence band) was on average 27% shallower in HSE06 than a measured state that grows with H but may be OH's, and 3 to 6% deeper in HISS and DD-PBE0. Five of hydrogen's harmonic wavenumbers in crystalline ZnO and In₂O₃ were 5.3% from measured ones in r²SCAN (root mean square, with the stretches' anharmonicity taken out), which just misses our bar of 5%. HSE06's gap of amorphous InGaZnO₄ is 21% under measured ones, and DD-PBE0's and HISS's are 8 to 9% over.", "hops": "Nothing that this method gives for defects in this film has been checked against measurements. Against six measured amorphous oxides with Sn or Mg, HSE06's gaps were on average 31% too narrow, and HISS's and DD-PBE0's 12 and 15% off (root mean squares). What follows is of the same method in oxides of In, Ga and Zn alone. We found no measurement of single hops in a film, or of H⁻'s, so only H⁺'s long-range diffusion was tested. For H⁺ in crystalline In₂O₃, HSE06's diffusivity at 450 °C was 6 times the measured one, within our bar of 30 times, but its activation energy was 44% (0.21 eV) too high, which misses our bar of 25%. In amorphous InGaZnO₄, HSE06's diffusivity (a geometric mean of eight cells) was off from four measured ones by a factor of 12 (from the logarithms' root mean square), within the bar of 30, being about 12 times too low at 100 °C and 19 times too high at 400. Its activation energy was 54% (0.44 eV) over the slope through those four, which misses the bar of 25%, and the other methods' were 46 to 68% over. The search was widened after the first comparison, in which HSE06 had a factor of 14 and 61%. The four are from one study, by way of a later paper's figure, of films rich in H whose ratio we took to be 1:1:1, and don't lie on one line: deuterium's slope up to 200 °C is 0.89 eV, and H's from 300 °C is 1.29. In crystalline ZnO, where we set no bar as measured slopes disagree, HSE06's diffusivity at 300 °C was about 85 times two measured ones, which traps may lower. Models of films' anneals and transistors' drift that were built on like calculations have missed their tests against measurements."}, "density_g/cm³": 6.2, "sites": "18 in 6 cells, each chosen at random, apart from its cell's others", "mean_gap_eV": {"r²SCAN": 1.21, "HSE06": 2.31, "DD-PBE0": 3.14, "HISS": 3.26, "HSE06, relaxed": 2.4}, "sites_that_trap_no_further_electrons_in_r²SCAN,_which_alone_searched_them": 0, "other_sites_by_their_stable_charge_at_the_conduction_edge,_before_any_hop": {"r²SCAN": {"+1": 18}, "HSE06": {"+1": 18}, "DD-PBE0": {"+1": 17, "−1": 1}, "HISS": {"+1": 16, "−1": 2}, "HSE06, relaxed": {"+1": 16}}, "sites_whose_lowest_way_out_found_in_r²SCAN_is_to_ionise,_by_charge": {"−1": 9}, "the level (+1/−1) from the conduction edge, in eV": {"sites": 16, "mean": {"r²SCAN": 0.83, "HSE06": 0.66, "DD-PBE0": 0.31, "HISS": 0.35, "HSE06, relaxed": 0.61}, "standard_deviation": {"r²SCAN": 0.22, "HSE06": 0.24, "DD-PBE0": 0.25, "HISS": 0.31, "HSE06, relaxed": 0.24}, "least": {"r²SCAN": 0.54, "HSE06": 0.25, "DD-PBE0": -0.12, "HISS": -0.24, "HSE06, relaxed": 0.2}, "most": {"r²SCAN": 1.34, "HSE06": 1.24, "DD-PBE0": 0.9, "HISS": 1.0, "HSE06, relaxed": 1.17}, "note": "At 7 of those 16 sites it rests on a form that is shallow in r²SCAN, with a filled level over the conduction edge or within 0.3 eV of it, and half or more of such forms ionised in a larger cell of an In–Ga–Zn oxide."}, "the level (+1/−1) from the conduction edge once each charge has made the most downhill of its lowest few hops, if any, in eV": {"sites": 16, "mean": {"r²SCAN": 0.83, "HSE06": 0.66, "DD-PBE0": 0.31, "HISS": 0.35, "HSE06, relaxed": 0.6}, "standard_deviation": {"r²SCAN": 0.22, "HSE06": 0.23, "DD-PBE0": 0.24, "HISS": 0.28, "HSE06, relaxed": 0.23}, "least": {"r²SCAN": 0.58, "HSE06": 0.37, "DD-PBE0": 0.01, "HISS": -0.09, "HSE06, relaxed": 0.31}, "most": {"r²SCAN": 1.34, "HSE06": 1.24, "DD-PBE0": 0.9, "HISS": 1.0, "HSE06, relaxed": 1.17}, "note": "At 7 of those 16 sites it rests on a form that is shallow in r²SCAN, with a filled level over the conduction edge or within 0.3 eV of it, and half or more of such forms ionised in a larger cell of an In–Ga–Zn oxide."}, "the formation energy at charge +1, in eV": {"sites": 17, "mean": {"r²SCAN": -1.06, "HSE06": -0.91, "DD-PBE0": -0.56, "HISS": -0.57, "HSE06, relaxed": -0.85}, "standard_deviation": {"r²SCAN": 0.16, "HSE06": 0.17, "DD-PBE0": 0.18, "HISS": 0.24, "HSE06, relaxed": 0.17}, "least": {"r²SCAN": -1.38, "HSE06": -1.17, "DD-PBE0": -0.82, "HISS": -1.05, "HSE06, relaxed": -1.11}, "most": {"r²SCAN": -0.76, "HSE06": -0.67, "DD-PBE0": -0.33, "HISS": -0.12, "HSE06, relaxed": -0.62}, "HSE06's_mean_by_the_metals": {"Sn2": "-0.78 at 5 sites", "SnZn": "-1.01 at 3 sites", "SnZn2": "-0.94 at 7 sites"}}, "the formation energy at charge −1, in eV": {"sites": 16, "mean": {"r²SCAN": 0.56, "HSE06": 0.36, "DD-PBE0": 0.01, "HISS": 0.07, "HSE06, relaxed": 0.31}, "standard_deviation": {"r²SCAN": 0.38, "HSE06": 0.43, "DD-PBE0": 0.44, "HISS": 0.52, "HSE06, relaxed": 0.42}, "least": {"r²SCAN": 0.07, "HSE06": -0.31, "DD-PBE0": -0.7, "HISS": -0.95, "HSE06, relaxed": -0.37}, "most": {"r²SCAN": 1.46, "HSE06": 1.35, "DD-PBE0": 1.01, "HISS": 1.17, "HSE06, relaxed": 1.28}, "note": "At 6 of those 16 sites it rests on a form that is shallow in r²SCAN, with a filled level over the conduction edge or within 0.3 eV of it, and half or more of such forms ionised in a larger cell of an In–Ga–Zn oxide."}, "the highest filled Kohn–Sham level with over 8% on H, where that is near or over the valence edge, at charge −1, from the conduction edge, in eV": {"sites": 14, "mean": {"HSE06": -1.83, "DD-PBE0": -2.64, "HISS": -2.67, "HSE06, relaxed": -1.91}, "standard_deviation": {"HSE06": 0.2, "DD-PBE0": 0.2, "HISS": 0.23, "HSE06, relaxed": 0.18}, "least": {"HSE06": -2.07, "DD-PBE0": -2.89, "HISS": -2.93, "HSE06, relaxed": -2.18}, "most": {"HSE06": -1.42, "DD-PBE0": -2.21, "HISS": -2.15, "HSE06, relaxed": -1.55}, "HSE06's_mean_by_the_metals": {"Sn": "-1.89 at 4 sites", "SnZn": "-1.94 at 5 sites", "Zn2": "-1.68 at 5 sites"}, "note": "It leaves out any site whose level is buried in the valence band in one of these methods, and so may be too shallow."}, "the trapped electrons' Kohn–Sham level, where it's the highest filled one, at charge −1, from the conduction edge, in eV": {"sites": 17, "mean": {"r²SCAN": -0.39, "HSE06": -1.02, "DD-PBE0": -1.78, "HISS": -1.6, "HSE06, relaxed": -1.14}, "standard_deviation": {"r²SCAN": 0.37, "HSE06": 0.48, "DD-PBE0": 0.51, "HISS": 0.59, "HSE06, relaxed": 0.42}, "least": {"r²SCAN": -0.89, "HSE06": -1.69, "DD-PBE0": -2.47, "HISS": -2.43, "HSE06, relaxed": -1.77}, "most": {"r²SCAN": 0.12, "HSE06": -0.33, "DD-PBE0": -1.05, "HISS": -0.72, "HSE06, relaxed": -0.61}, "note": "It leaves out any site whose level is buried in the valence band in one of these methods, and so may be too shallow. At 7 of those 17 sites it rests on a form that is shallow in r²SCAN, with a filled level over the conduction edge or within 0.3 eV of it, and half or more of such forms ionised in a larger cell of an In–Ga–Zn oxide."}, "the level (+1/−1) from the conduction edge with H⁻ alone at −1, in eV": {"sites": 16, "mean": {"r²SCAN": 1.23, "HSE06": 1.09, "DD-PBE0": 0.73, "HISS": 0.72, "HSE06, relaxed": 1.04}, "standard_deviation": {"r²SCAN": 0.18, "HSE06": 0.18, "DD-PBE0": 0.18, "HISS": 0.19, "HSE06, relaxed": 0.18}, "least": {"r²SCAN": 0.93, "HSE06": 0.79, "DD-PBE0": 0.43, "HISS": 0.44, "HSE06, relaxed": 0.73}, "most": {"r²SCAN": 1.57, "HSE06": 1.44, "DD-PBE0": 1.09, "HISS": 1.09, "HSE06, relaxed": 1.39}}, "the formation energy at charge −1 with H⁻ alone, in eV": {"sites": 17, "mean": {"r²SCAN": 1.37, "HSE06": 1.24, "DD-PBE0": 0.87, "HISS": 0.82, "HSE06, relaxed": 1.19}, "standard_deviation": {"r²SCAN": 0.3, "HSE06": 0.28, "DD-PBE0": 0.28, "HISS": 0.3, "HSE06, relaxed": 0.28}, "least": {"r²SCAN": 0.79, "HSE06": 0.69, "DD-PBE0": 0.32, "HISS": 0.24, "HSE06, relaxed": 0.65}, "most": {"r²SCAN": 1.92, "HSE06": 1.77, "DD-PBE0": 1.4, "HISS": 1.36, "HSE06, relaxed": 1.72}, "HSE06's_mean_by_the_metals": {"Sn": "1.25 at 5 sites", "SnZn": "1.18 at 7 sites", "Zn2": "1.30 at 5 sites"}}, "the energy at charge −1 of the hydroxyl beside trapped electrons, over H⁻'s, in eV": {"sites": 16, "mean": {"r²SCAN": -0.76, "HSE06": -0.82, "DD-PBE0": -0.8, "HISS": -0.68, "HSE06, relaxed": -0.82}, "standard_deviation": {"r²SCAN": 0.27, "HSE06": 0.31, "DD-PBE0": 0.32, "HISS": 0.42, "HSE06, relaxed": 0.31}, "least": {"r²SCAN": -1.37, "HSE06": -1.64, "DD-PBE0": -1.65, "HISS": -1.74, "HSE06, relaxed": -1.64}, "most": {"r²SCAN": -0.36, "HSE06": -0.42, "DD-PBE0": -0.39, "HISS": -0.19, "HSE06, relaxed": -0.44}, "note": "At 7 of those 16 sites it rests on a form that is shallow in r²SCAN, with a filled level over the conduction edge or within 0.3 eV of it, and half or more of such forms ionised in a larger cell of an In–Ga–Zn oxide."}, "the barrier of the lowest hop found at charge +1 (the proton moves to another O), in eV": {"sites": 16, "mean": {"r²SCAN": 0.62, "HSE06": 0.67, "DD-PBE0": 0.68, "HISS": 0.78, "HSE06, relaxed": 0.67}, "standard_deviation": {"r²SCAN": 0.23, "HSE06": 0.24, "DD-PBE0": 0.24, "HISS": 0.27, "HSE06, relaxed": 0.24}, "least": {"r²SCAN": 0.27, "HSE06": 0.34, "DD-PBE0": 0.36, "HISS": 0.34, "HSE06, relaxed": 0.34}, "most": {"r²SCAN": 1.03, "HSE06": 1.07, "DD-PBE0": 1.09, "HISS": 1.24, "HSE06, relaxed": 1.07}, "HSE06's_mean_by_the_metals": {"Sn2": "0.60 at 5 sites", "SnZn2": "0.63 at 7 sites"}}, "log10 of the rate per second of the lowest hop found at charge +1 (the proton moves to another O), at 100 °C": {"sites": 16, "mean": {"r²SCAN": 6.0, "HSE06": 5.2, "DD-PBE0": 5.1, "HISS": 3.8, "HSE06, relaxed": 5.2}, "standard_deviation": {"r²SCAN": 3.1, "HSE06": 3.3, "DD-PBE0": 3.3, "HISS": 3.6, "HSE06, relaxed": 3.3}}, "log10 of the rate per second of the lowest hop found at charge +1 (the proton moves to another O), at 250 °C": {"sites": 16, "mean": {"r²SCAN": 8.0, "HSE06": 7.4, "DD-PBE0": 7.3, "HISS": 6.4, "HSE06, relaxed": 7.4}, "standard_deviation": {"r²SCAN": 2.2, "HSE06": 2.3, "DD-PBE0": 2.3, "HISS": 2.5, "HSE06, relaxed": 2.3}}, "log10 of the rate per second of the lowest hop found at charge +1 (the proton moves to another O), at 400 °C": {"sites": 16, "mean": {"r²SCAN": 9.1, "HSE06": 8.7, "DD-PBE0": 8.6, "HISS": 7.9, "HSE06, relaxed": 8.7}, "standard_deviation": {"r²SCAN": 1.7, "HSE06": 1.7, "DD-PBE0": 1.7, "HISS": 1.8, "HSE06, relaxed": 1.7}}, "the barrier of the lowest hop found at charge −1 (from H on metal to a hydroxyl), in eV": {"sites": 5, "mean": {"HSE06": 0.78, "DD-PBE0": 0.8, "HISS": 0.93, "HSE06, relaxed": 0.77}, "standard_deviation": {"HSE06": 0.25, "DD-PBE0": 0.25, "HISS": 0.25, "HSE06, relaxed": 0.25}, "least": {"HSE06": 0.35, "DD-PBE0": 0.37, "HISS": 0.49, "HSE06, relaxed": 0.35}, "most": {"HSE06": 0.96, "DD-PBE0": 0.98, "HISS": 1.11, "HSE06, relaxed": 0.95}, "note": "In r²SCAN the defect would probably ionise first at 3 of them, and the hop is shallow at 2 of them, where a larger cell would probably lower its barrier."}, "log10 of the rate per second of the lowest hop found at charge −1 (from H on metal to a hydroxyl), at 100 °C": {"sites": 5, "mean": {"HSE06": 3.4, "DD-PBE0": 3.2, "HISS": 1.5, "HSE06, relaxed": 3.5}, "standard_deviation": {"HSE06": 3.1, "DD-PBE0": 3.1, "HISS": 3.0, "HSE06, relaxed": 3.0}}, "log10 of the rate per second of the lowest hop found at charge −1 (from H on metal to a hydroxyl), at 250 °C": {"sites": 5, "mean": {"HSE06": 6.2, "DD-PBE0": 6.1, "HISS": 4.9, "HSE06, relaxed": 6.3}, "standard_deviation": {"HSE06": 2.0, "DD-PBE0": 2.0, "HISS": 2.1, "HSE06, relaxed": 2.0}}, "log10 of the rate per second of the lowest hop found at charge −1 (from H on metal to a hydroxyl), at 400 °C": {"sites": 5, "mean": {"HSE06": 7.8, "DD-PBE0": 7.7, "HISS": 6.8, "HSE06, relaxed": 7.9}, "standard_deviation": {"HSE06": 1.5, "DD-PBE0": 1.4, "HISS": 1.5, "HSE06, relaxed": 1.4}}, "the barrier of the lowest hop found at charge −1 (H moves among the metals), in eV": {"sites": 14, "mean": {"r²SCAN": 0.91, "HSE06": 0.96, "DD-PBE0": 0.97, "HISS": 1.08, "HSE06, relaxed": 0.96}, "standard_deviation": {"r²SCAN": 0.47, "HSE06": 0.47, "DD-PBE0": 0.47, "HISS": 0.51, "HSE06, relaxed": 0.47}, "least": {"r²SCAN": 0.35, "HSE06": 0.36, "DD-PBE0": 0.36, "HISS": 0.4, "HSE06, relaxed": 0.35}, "most": {"r²SCAN": 1.86, "HSE06": 2.01, "DD-PBE0": 2.03, "HISS": 2.26, "HSE06, relaxed": 2.0}, "HSE06's_mean_by_the_metals": {"Sn": "1.34 at 4 sites", "SnZn": "0.89 at 5 sites", "Zn2": "0.73 at 5 sites"}, "note": "In r²SCAN the defect would probably ionise first at 5 of them."}, "log10 of the rate per second of the lowest hop found at charge −1 (H moves among the metals), at 100 °C": {"sites": 14, "mean": {"r²SCAN": 1.1, "HSE06": 0.4, "DD-PBE0": 0.2, "HISS": -1.2, "HSE06, relaxed": 0.5}, "standard_deviation": {"r²SCAN": 5.9, "HSE06": 5.9, "DD-PBE0": 6.0, "HISS": 6.4, "HSE06, relaxed": 5.9}}, "log10 of the rate per second of the lowest hop found at charge −1 (H moves among the metals), at 250 °C": {"sites": 14, "mean": {"r²SCAN": 4.5, "HSE06": 4.0, "DD-PBE0": 3.9, "HISS": 2.9, "HSE06, relaxed": 4.1}, "standard_deviation": {"r²SCAN": 4.2, "HSE06": 4.2, "DD-PBE0": 4.2, "HISS": 4.5, "HSE06, relaxed": 4.2}}, "log10 of the rate per second of the lowest hop found at charge −1 (H moves among the metals), at 400 °C": {"sites": 14, "mean": {"r²SCAN": 6.4, "HSE06": 6.0, "DD-PBE0": 5.9, "HISS": 5.2, "HSE06, relaxed": 6.1}, "standard_deviation": {"r²SCAN": 3.2, "HSE06": 3.2, "DD-PBE0": 3.2, "HISS": 3.5, "HSE06, relaxed": 3.2}}}